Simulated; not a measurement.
{"formula": "SrTe", "space_group": "Fm-3m", "property": "point defect", "of": {"defect": "O on Te's site"}, "method": {"name": "HSE06 supercell at one k-point, with the atoms held where r²SCAN+rVV10 left them after a search in PBEsol, and corrected for its size", "program": "VASP 6.6.1, with our DFT code for the band gap and the permittivities, and pydefect 0.10.1 for the correction", "known_error": "This sort of defect wasn't checked systematically, but donors' levels deeper than 0.1 eV were 0.3 eV from measured ones on average, and anion vacancies' 0.5 eV."}, "notes": ["Charges from +2 to −2 were calculated, in a supercell of 54 atoms whose images lie 14.1 Å apart. There, at one mean-value k-point, away from Γ, VASP relaxed 18 defect structures with PBEsol, and then, with r²SCAN+rVV10, the best at each charge that the defect held. A relaxation stops, often at its first step in the second functional, once it is predicted to gain under 4 meV more in the first or 8 meV in the second, and that gain is counted. One that runs out of steps may have up to 50 meV left. The size correction (after Kumagai and Oba) uses a static permittivity of 10.2.", "An electron that might trap itself beside it wasn't sought. Only the nearest neighbours are listed, so longer bonds may be left out.", "The remaining notes are on the crystal's structure and ground state.", "The gap in r²SCAN+rVV10 is typically 20 to 30% too narrow, by our tests.", "With spin–orbit coupling a gap in r²SCAN+rVV10 is usually too narrow, so it needn't be nearer the real one than the gap without."], "caution": "Some of these results are doubtful; see the notes after them.", "values": {"host_band_gap_eV": 2.45, "stable_charges": [0], "transition_levels": []}, "structure": {"cell": {"a": 6.666}, "sites": [["Sr", "4a", 0, 0, 0], ["Te", "4b", 0.5, 0.5, 0.5]], "relaxed_in": "r²SCAN+rVV10", "starting_structure": "a calculated one from the Materials Project"}, "ground_state": {"method": "r²SCAN+rVV10", "program": "our DFT code", "energy_above_hull_meV_per_atom": 0, "magnetic_order": "none"}, "notes_on_the_results": {"notes": ["VASP then ran HSE06 on two of the defect's structures and on the perfect cell, with the atoms held. Those are the states that were stable in r²SCAN or might become so, and the hybrid hasn't tested any other charge. The valence-band top is the perfect cell's highest level, moved by r²SCAN's step from its k-point to the true top, and the gap of 2.4 eV is HSE06's by our DFT code. These values leave out spin–orbit coupling, which narrows the ground state's gap by 0.27 eV.", "The defect is neutral at every Fermi level, with no level found in the gap. No positive state was found to be stable in the gap (though the crossing (+2/0) lies only 0.02 eV inside the valence band). No negative state was found to be stable in the gap.", "Counting from the valence-band top, the study from r²SCAN+rVV10's energies, in the same gap, has no level in the gap.", "At a charge of 0, it has 3 Sr at 2.37 Å, where Te had 6 Sr at 3.33 Å (of which 3 Sr are now 4.19 Å away), and lies 1.0 Å off the site.", "HSE06 often makes so wide a gap too narrow, by a few tenths of an eV or, in the widest, by over 2 eV, so levels may lie further from one edge or both than is given, and one just inside the true gap may be missed."]}, "run_times": {"this_property": ["Our DFT code, r²SCAN single point, 2 runs (2 atoms): 5 s (8×8×8 k-mesh) and 6 s (5×5×5 k-mesh) on 4 vCPUs (AMD EPYC).", "Our DFT code, r²SCAN single point with band energies, 4 runs (2 atoms): from 4 s (5×5×5 k-mesh, bands at 6 k-points) to 6 s (5×5×5 k-mesh, bands at 12 k-points) on 4 vCPUs (AMD EPYC), summing to 21 s.", "Our DFT code, HSE06 single point with band energies (2 atoms, 5×5×5 k-mesh, bands at 1 k-point): 5 s on 16 vCPUs (AMD EPYC).", "Our DFT code, r²SCAN DFPT Γ-point phonons, permittivity and Born charges with their ground state (2 atoms, 6×6×6 k-mesh, further k-points of its own for the field's response): 11 s on 4 vCPUs (AMD EPYC).", "pydefect, finite-size charge corrections, 20 runs: 2 to 4 s each on 4 vCPUs, summing to 48 s.", "Its runs, timed or not, include those on the perfect crystal, and the semilocal search for the defect's structures."]}}